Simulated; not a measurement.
{"formula": "Cu2ZnHfS4", "space_group": "I-42m", "property": "relaxed structure and formation energy", "method": {"name": "r²SCAN", "program": "dft", "known_error": "On compounds other than oxides and halides in our tests, it missed measured formation enthalpies by 0.06 eV per atom and volumes by 1.6% on average. Its competing phases and elements may have used one too. Put on one zero, their energies agreed within 0.13 meV per atom in nine of ten, but about one magnetic run in fifty ended in another state."}, "notes": ["A learned potential took the relaxation's first steps, and DFT finished it. No distortion of lower symmetry was looked for, except any that an order of spins or orbitals brings, so the crystal may be unstable against one.", "The values with spin–orbit coupling rest on a further run, with no atom moved. All the others leave it out.", "The hull is built from a list of measured and predicted phases of these elements, in the same method. Most of those were relaxed by a learned potential and then loosely by DFT, which in a few left the potential's cell as it was.", "In our tests the cohesive energies of 22 transition metals missed by 0.4 eV per atom on average, and a compound carries its elements' errors in proportion.", "Our list of phases has no other structure of this formula, so none was compared.", "r²SCAN puts Cu's and Ag's filled d levels too high, so such a compound's gap is typically 0.6 to 1.1 eV too narrow, and can close."], "structure": {"cell": {"a": 5.451, "c": 10.617}, "sites": [["Cu", "4d", 0, 0.5, 0.25], ["Zn", "2a", 0, 0, 0], ["Hf", "2b", 0, 0, 0.5], ["S", "8i", 0.2445, 0.2445, 0.1306]], "relaxed_in": "r²SCAN", "before_relaxation": {"source": "a calculated one from the Alexandria database", "space_group": "I-42m", "cell": {"a": 5.489, "c": 10.7}, "sites": [["Cu", "4d", 0, 0.5, 0.25], ["Zn", "2a", 0, 0, 0], ["Hf", "2b", 0, 0, 0.5], ["S", "8i", 0.2457, 0.2457, 0.1307]]}}, "values": {"formation_energy_eV_per_atom": -0.945, "energy_above_hull_meV_per_atom": 69, "cohesive_energy_eV_per_atom": 4.38, "band_gap_eV": 1.47, "gap_is_direct": true, "least_direct_gap_eV": 1.47, "density_g_per_cm3": 5.26, "volume_Å3_per_atom": 19.72, "magnetic_order": "none", "formation_energy_with_spin_orbit_eV_per_atom": -0.944, "band_gap_with_spin_orbit_eV": 1.42, "least_direct_gap_with_spin_orbit_eV": 1.42, "dimensions_of_bonding": 3, "is_polar": false, "nearest_neighbours_Å": {"Cu–S": 2.31, "Zn–S": 2.34, "Hf–S": 2.41}, "neighbours": {"Cu": "4 S at 2.31 Å [CuS₄ tetrahedron]", "Zn": "4 S at 2.34 Å [ZnS₄ tetrahedron]", "Hf": "4 S at 2.41 Å [HfS₄ tetrahedron]", "S": "2 Cu at 2.31 Å, 1 Zn at 2.34 Å and 1 Hf at 2.41 Å"}, "shortest_distances_of_other_pairs_Å": {"Cu–Zn": 3.8, "Cu–Hf": 3.8, "Cu–Cu": 3.85, "Zn–Hf": 3.85}, "lowest_mixture_of_other_formulas": [{"formula": "Cu2HfS3", "space_group": "P2_1/m", "share_of_atoms": 0.75, "formation_energy_eV_per_atom": -1.026, "structure_is_by_analogy": true}, {"formula": "ZnS", "space_group": "F-43m", "share_of_atoms": 0.25, "formation_energy_eV_per_atom": -0.982, "structure_is_from": "the Materials Project"}], "energy_above_that_mixture_meV_per_atom": 69}, "notes_on_the_results": {"notes": ["Through its 4 S, Cu shares corners with 4 Cu (Cu–S–Cu 113°), 4 Zn and 4 Hf. Through its 4 S, Zn shares corners with 8 Cu and 4 Hf. Through its 4 S, Hf shares corners with 8 Cu and 4 Zn.", "The formation energy is relative to fcc Cu, hcp Zn, hcp Hf and orthorhombic S₈.", "No moments survive from a start with parallel spins.", "The band gap is direct, at the zone-boundary point k = (0, 0, 1). Here k is in the reciprocal axes of the conventional cell."]}, "run_times": {"relaxation_and_ground_state": ["The learned potential PET-MAD, first guess at the structure, which DFT may not use (8 atoms): 11 s on 4 vCPUs (AMD EPYC).", "r²SCAN single point, 3 runs (8 atoms): from 8 s (36 k-points) to 14 s (245 k-points) on 4 vCPUs (AMD EPYC), summing to 34 s.", "r²SCAN relaxation (8 atoms, 75 k-points, 5 steps): 14 s on 4 vCPUs (AMD EPYC).", "r²SCAN single point with band energies, 2 runs (8 atoms, 75 k-points): 13 s (bands at 26 k-points) and 17 s (bands at 62 k-points) on 4 vCPUs (AMD EPYC).", "r²SCAN+SOC single point with band energies (8 atoms, 36 k-points, bands at 8 k-points): 19 s on 4 vCPUs (AMD EPYC).", "Together these used 7.2 vCPU-minutes."]}}